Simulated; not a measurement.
{"series": "Loss of I from RuIₙ as a radical, in the gas", "what_changes": "the number of ligands, n", "about": "These values are gathered from the members' own records, and the series may have further members that aren't given here. A pair of members is compared in the methods that have both. The methods disagree on it if two put it in opposite orders, each by more than any stated margin, and it's otherwise too close to tell if one is within that margin. Signs are counted likewise. A percentage is null where the mean size is within the margin. Agreement between methods doesn't show that they're right.", "quantities": [{"quantity": "the reaction's enthalpy at 298 K, in kJ/mol", "methods_and_checks": ["Single points, in Gaussian bases, on PBE0-D3(BJ) structures, with shared vibrational and spin–orbit terms. CCSD(T) is in a triple-zeta basis, with MP2's correction to quadruple zeta. A member may never have been made. The check that follows covers only the members that are marked as within it. On 30 measured transition metals' bond enthalpies (nearly all to F, Cl or methyl, and none of them to Zr or Hf), ωB97M-V is off by a mean of 18 kJ/mol (4.8%), and passes the marks that were set beforehand."], "members": [{"member": "RuI4", "note": "ωB97M-V's reaction energy is 31 kJ/mol below CCSD(T)'s 206 (both electronic), so the main value is unsure. The DFT code warned of RuI3 in CCSD(T) (reference not lowest), so that method's value is less sure.", "ωB97M-V": 138.9, "PBE0-D3(BJ)": 163.9, "r²SCAN-D4": 175.5, "ωB97M(2)": 200.1, "CCSD(T)": 169.7}, {"member": "RuI3", "note": "ωB97M-V's reaction energy is 31 kJ/mol below CCSD(T)'s 191 (both electronic), so the main value is unsure. RuI2 has a degenerate ground state, whose spin–orbit lowering (about 12 kJ/mol to first order) is treated only roughly, and may be missed in part or wholly. Every method shares that error. The DFT code warned of RuI3 in CCSD(T) (reference not lowest), so that method's value is less sure.", "ωB97M-V": 132.9, "PBE0-D3(BJ)": 164.8, "r²SCAN-D4": 192.5, "ωB97M(2)": 172.5, "CCSD(T)": 163.7}, {"member": "RuI2", "note": "ωB97M-V's reaction energy is 34 kJ/mol below CCSD(T)'s 304 (both electronic), so the main value is unsure. RuI2 has a degenerate ground state, whose spin–orbit lowering (about 12 kJ/mol to first order) is treated only roughly, and may be missed in part or wholly. Every method shares that error. RuI has a degenerate ground state, whose spin–orbit lowering (about 19 kJ/mol to first order) is treated only roughly, and may be missed in part or wholly. Every method shares that error. The DFT code warned of RuI in CCSD(T) (reference not lowest), so that method's value is less sure.", "ωB97M-V": 235.9, "PBE0-D3(BJ)": 270.6, "r²SCAN-D4": 287.4, "ωB97M(2)": 266.2, "CCSD(T)": 270.1}, {"member": "RuI", "note": "RuI has a degenerate ground state, whose spin–orbit lowering (about 19 kJ/mol to first order) is treated only roughly, and may be missed in part or wholly. Every method shares that error. Ru has a degenerate ground state, whose spin–orbit lowering (about 17 kJ/mol to first order) is treated only roughly, and may be missed in part or wholly. Every method shares that error. The DFT code warned of RuI in CCSD(T) (reference not lowest), so that method's value is less sure.", "ωB97M-V": 262.8, "PBE0-D3(BJ)": 251.9, "r²SCAN-D4": 255.4, "ωB97M(2)": 258.1, "CCSD(T)": 251.4}], "agreement": {"margin": 4.0, "all methods": {"on_each_member's_sign": {"agree": 4, "disagree": 0}, "on_each_pair's_order": {"agree": 4, "disagree": 2}}, "PBE0-D3(BJ) against ωB97M-V": {"on_each_member's_sign": {"agree": 4, "disagree": 0}, "on_each_pair's_order": {"agree": 4, "disagree": 1, "too_close_to_tell": 1}, "mean_difference": 20.2, "mean_absolute_difference_as_percent_of_the_mean_size": 13.3, "mean_absolute_difference_in_changes_between_members_as_percent_of_their_mean_size": 29.5}, "r²SCAN-D4 against ωB97M-V": {"on_each_member's_sign": {"agree": 4, "disagree": 0}, "on_each_pair's_order": {"agree": 4, "disagree": 2}, "mean_difference": 35.1, "mean_absolute_difference_as_percent_of_the_mean_size": 20.1, "mean_absolute_difference_in_changes_between_members_as_percent_of_their_mean_size": 44.4}, "ωB97M(2) against ωB97M-V": {"on_each_member's_sign": {"agree": 4, "disagree": 0}, "on_each_pair's_order": {"agree": 5, "disagree": 1}, "mean_difference": 31.6, "mean_absolute_difference_as_percent_of_the_mean_size": 17.6, "mean_absolute_difference_in_changes_between_members_as_percent_of_their_mean_size": 42.5}, "CCSD(T) against ωB97M-V": {"on_each_member's_sign": {"agree": 4, "disagree": 0}, "on_each_pair's_order": {"agree": 5, "disagree": 1}, "mean_difference": 21.1, "mean_absolute_difference_as_percent_of_the_mean_size": 13.9, "mean_absolute_difference_in_changes_between_members_as_percent_of_their_mean_size": 28.1}}}, {"quantity": "the length of the bond that breaks, in Å", "methods_and_checks": ["Relaxed in PBE0-D3(BJ), in the DFT code. On 33 measured gas-phase bond lengths, PBE0-D3(BJ) is off by a mean of 0.009 Å (0.5%), and passes the marks that were set beforehand."], "members": [{"member": "RuI4", "PBE0-D3(BJ)": 2.485}, {"member": "RuI3", "PBE0-D3(BJ)": 2.523}, {"member": "RuI2", "PBE0-D3(BJ)": 2.556}, {"member": "RuI", "PBE0-D3(BJ)": 2.565}]}]}